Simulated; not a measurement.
{"formula": "BaSrSn6", "space_group": "P-6m2", "property": "optical response and colour of a metal", "method": {"name": "r²SCAN", "program": "dft", "known_error": "In our tests on 21 metals, its reflectance near 633 nm missed the measured one by 4 percentage points in the median, but by 19 to 28 in copper, TiN and AuAl₂, and in an earlier test by 38 in VN."}, "notes": ["The spectrum is that of independent particles, without local fields or spin–orbit coupling. The free electrons' damping isn't calculated, but taken as 0.1 eV. The transitions between bands are smeared by 0.1 eV, and their lifetimes, which would smooth peaks and dips, are left out.", "A reflectance is a flat surface's at normal incidence, and the colour is that of its mirror reflection in daylight. They and ε are means over polarisations. The film is free-standing and has that mean ε, and the sunlight is AM1.5G. The sphere is far smaller than the wavelength, and a value for a range is a mean over photon energy.", "The lowest plasmon is taken as the first energy at which ε₁ rises through zero with an ε₂ under 2, or under 5 if that zero is sharp. The strongest peak of energy loss can lie far higher. Over 8 eV ε₁ often grazes zero, so the plasmon can be many eV wide, and another zero could have counted. Its energy hasn't been tested against measurement.", "The remaining notes are on the crystal's structure and ground state.", "r²SCAN puts grey tin, the reference for Sn, about 0.1 eV per atom too far below white tin, the metal (against the real difference in Mehl et al., arXiv:2010.07168). So a metal's formation energy can be about 0.1 eV too high for each Sn atom, as our fit to measured intermetallics also finds, with a wide scatter. That changes its energy above the hull only where elemental Sn is a competing phase."], "structure": {"cell": {"a": 7.268, "c": 5.43}, "sites": [["Ba", "1a", 0, 0, 0], ["Sr", "1d", "1/3", "2/3", 0.5], ["Sn", "3j", 0.5243, 0.4757, 0], ["Sn", "3k", 0.8081, 0.1919, 0.5]], "relaxed_in": "r²SCAN", "starting_structure": "a calculated one from the Alexandria database"}, "values": {"unscreened_plasma_energy_of_free_electrons_eV": 5.27, "least_unscreened_plasma_energy_over_polarisations_eV": 2.85, "polarisation_of_plasmon_and_onset": "along c", "lowest_plasmon_eV": 11.74, "interband_onset_eV": null, "reflectance_percent": {"450 nm": 63, "550 nm": 61, "633 nm": 64, "650 nm": 64}, "permittivity_at_633_nm": {"ε1": -0.2, "ε2": 24}, "interband_ε2": {"0.5 eV": 53, "0.75 eV": 31, "1 eV": 21, "1.25 eV": 15, "1.5 eV": 16, "2 eV": 23, "3 eV": 17, "5 eV": 5.6}, "plasmonic_quality_−ε1/ε2_at_633_nm": 0.01, "colour_CIELAB": {"L*": 83, "a*": 2, "b*": -1, "C*": 2}, "sunlight_absorbed_by_an_opaque_piece_percent": 37, "daylight_through_a_10_nm_film_percent": 19, "width_of_hyperbolic_range_eV": 0.26, "absorption_of_a_small_sphere_in_water_um2_per_um3": {"400 to 700 nm": 11, "700 to 1350 nm": 3.6}, "mean_interband_ε2_from_800_to_2500_nm": 24}, "ground_state": {"method": "r²SCAN", "program": "dft", "energy_above_hull_meV_per_atom": 56, "magnetic_order": "none"}, "notes_on_the_results": {"notes": ["The free electrons' plasma energy is 5.27 eV (2.9 across c and 8.2 along c). The plasmon is given for light polarised along c, where the crystal conducts best. With the transitions between bands, the lowest plasmon lies at 11.74 eV, where that polarisation's ε₁ rises through zero and ε₂, with the free electrons' part, is 0.25.", "Up to 8 eV, the mean ε₂ of the transitions between bands has a local peak of 24 at 1.9 eV. For light polarised along c, the ε₂ of the transitions between bands is already over 1 at 0.3 eV, the lowest energy that is looked at, so no onset is given. A clear window, in which it stays under 1 just above the plasmon, is looked for only where the plasmon lies under 5 eV.", "At 633 nm, by axis, ε is 10 + 29i across c and −21 + 13i along c. Depending on the polarisation, it reflects 56% across c and 81% along c, a contrast of 25 points.", "The absorption of a small sphere of it in water has no strong, clear peak between 0.5 and 5 eV, but rises to 97 μm² per μm³ by 5 eV. The sphere's plasmon needs ε₁ near −3.5 and a small ε₂.", "From 1.41 eV to 1.67 eV the crystal is hyperbolic: ε₁ is negative for one polarisation and positive for another, and in both larger in size than ε₂. The loss matters least at 1.56 eV, where ε is 19 + 16i across c and −28 + 21i along c. Its lower end is set by the positive ε₁, and just beyond it ε is 14 + 14i across c. Its upper end is set by the positive ε₁, and just beyond it ε is 22 + 22i across c."]}, "run_times": {"this_property": ["r²SCAN single point with independent-particle optics (8 atoms, 288 k-points, 131 bands, k·p interpolation between the k-points): 2.6 min on 4 vCPUs (Intel Xeon)."]}}